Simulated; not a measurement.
{"formula": "AgNbO(SeO3)2", "space_group": "Cmcm", "property": "Seebeck coefficient against doping and temperature", "of": {"carriers": "holes"}, "method": {"name": "Boltzmann equation at a constant relaxation time, on HSE06's bands with spin–orbit coupling, as our own script fitted them to its levels and r²SCAN's", "program": "The DFT code and BoltzTraP2 26.3.1", "known_error": "In our only tests with gaps over 1 eV in r²SCAN, on three oxides and TiCoSb, whose gaps reach 2.2 eV, it fell short of all 14 measured coefficients, typically by a third."}, "notes": ["BoltzTraP2 interpolated the bands from 251 k-points that symmetry leaves distinct, and misses further points near the edges by about 1 meV.", "Each mass is that of one parabolic band with as many holes and the same conductivity or Seebeck coefficient.", "The values without an axis are for grains of all orientations side by side.", "While one sign of carrier conducts, the coefficient depends on how the relaxation time changes with energy, and not on its length. The second set of values has scattering in proportion to the density of states, which in doped crystals missed measurements by more, nearly always falling short, and sometimes had the wrong sign.", "Doping only moves the Fermi level in the static crystal's bands, which is crude at 10²¹ per cm³. Phonon drag and polarons are left out, and whether the crystal can be so doped or so heated isn't calculated.", "The remaining notes are on the crystal's structure and ground state.", "r²SCAN+rVV10 puts Cu's and Ag's filled d levels too high, so such a compound's gap is typically 0.8 to 1.5 eV too narrow, and can close."], "caution": "Some of these results are doubtful; see the notes after them.", "values": {"net_doping_per_cm3": [1e+18, 1e+19, 1e+20, 1e+21], "seebeck_coefficient_microvolt_per_K": {"300 K": [752, 554, 356, 163], "600 K": [796, 598, 399, 198], "900 K": [808, 609, 410, 207]}, "seebeck_coefficient_with_scattering_by_density_of_states_microvolt_per_K": {"300 K": [711, 512, 315, 121], "600 K": [771, 573, 374, 175], "900 K": [794, 595, 397, 195]}, "seebeck_coefficient_by_axis_microvolt_per_K": {"a": {"300 K": [859, 660, 460, 246], "600 K": [847, 648, 449, 244], "900 K": [840, 641, 442, 238]}, "b": {"300 K": [743, 545, 347, 155], "600 K": [792, 594, 395, 194], "900 K": [805, 607, 408, 205]}, "c": {"300 K": [751, 552, 354, 159], "600 K": [789, 590, 392, 189], "900 K": [800, 602, 403, 199]}}, "conductivity_over_relaxation_time_1e18_per_ohm_m_s": {"300 K": [0.0038, 0.038, 0.37, 3.3], "600 K": [0.0023, 0.023, 0.23, 2.1], "900 K": [0.0016, 0.016, 0.16, 1.5]}, "conductivity_over_relaxation_time_by_axis_1e18_per_ohm_m_s": {"a": {"300 K": [0.00062, 0.0062, 0.063, 0.76], "600 K": [0.0007, 0.007, 0.07, 0.7], "900 K": [0.00059, 0.0059, 0.059, 0.57]}, "b": {"300 K": [0.0064, 0.064, 0.63, 5.4], "600 K": [0.0037, 0.037, 0.37, 3.3], "900 K": [0.0026, 0.026, 0.25, 2.3]}, "c": {"300 K": [0.0043, 0.043, 0.43, 3.8], "600 K": [0.0025, 0.025, 0.25, 2.3], "900 K": [0.0017, 0.017, 0.17, 1.5]}}, "fermi_level_below_the_valence_band_top_eV": {"300 K": [-0.18, -0.12, -0.06, 0.01], "600 K": [-0.4, -0.28, -0.16, -0.04], "900 K": [-0.64, -0.46, -0.28, -0.1]}, "conductivity_mass_in_electron_masses": {"300 K": [7.4, 7.4, 7.5, 8.4], "600 K": [12, 12, 12, 13], "900 K": [17, 17, 18, 19]}, "seebeck_mass_in_electron_masses": {"300 K": [7.4, 7.4, 7.4, 6.9], "600 K": [5.2, 5.2, 5.2, 4.7], "900 K": [3.8, 3.8, 3.8, 3.4]}, "highest_power_factor_over_relaxation_time_1e10_W_per_m_K2_s": {"300 K": 9.0, "600 K": 8.3, "900 K": 6.4}, "doping_at_that_power_factor_per_cm3": {"300 K": 8e+20, "600 K": 1e+21, "900 K": 1e+21}, "seebeck_coefficient_at_that_power_factor_microvolt_per_K": {"300 K": 179, "600 K": 202, "900 K": 207}, "gap_of_these_bands_eV": 2.84}, "structure": {"cell": {"a": 10.691, "b": 7.748, "c": 7.288}, "sites": [["Ag", "4a", 0, 0, 0], ["Nb", "4b", 0, 0.5, 0], ["Se", "8g", 0.2127, 0.2351, 0.25], ["O", "4c", 0, 0.5829, 0.25], ["O", "8g", 0.1462, 0.0406, 0.25], ["O", "16h", 0.1318, 0.3287, 0.0665]], "relaxed_in": "r²SCAN+rVV10", "starting_structure": "a measured one from the Crystallography Open Database"}, "ground_state": {"method": "r²SCAN+rVV10", "program": "dft", "energy_above_hull_meV_per_atom": 0, "magnetic_order": "none"}, "notes_on_the_results": {"notes": ["The holes are so heavy that they may hop rather than move in bands, which the calculation assumes.", "The bands are r²SCAN's, corrected by a fit to HSE06's own levels at 38 k-points. Near the edges the fit misses a point that is left out of it by about 2 meV, on average.", "The bands have a gap of 2.84 eV, against a gap of 1.74 eV in r²SCAN with spin–orbit coupling.", "Within 0.3 eV of their top, the valence bands have maxima at the zone-boundary point k = (0.5, 0.5, 0) (one valley). Here k is in the reciprocal axes of the conventional cell. Valleys with a barrier of under 15 meV between them count as one.", "The highest power factor is sought among the dopings of 10¹⁷ to 10²¹ per cm³ that give the coefficient the carriers' own sign, and leave the Fermi level within 0.5 eV of the gap. At 900 K it is still rising at one of those limits."]}, "run_times": {"this_property": ["r²SCAN single point, 2 runs (22 atoms): 11 s (36 k-points) and 24 s (128 k-points) on 4 vCPUs (AMD EPYC).", "r²SCAN single point with band energies (22 atoms, 36 k-points, bands at 53 k-points): 8 s on 16 vCPUs (AMD EPYC).", "r²SCAN single point with band energies (22 atoms, 36 k-points, bands at 17 k-points): 15 s on 4 vCPUs (AMD EPYC).", "r²SCAN+SOC single point with band energies, 7 runs (22 atoms, 36 k-points): from 18 s (bands at 12 k-points) to 54 s (bands at 62 k-points) on 16 vCPUs (AMD EPYC), summing to 4.3 min.", "Gaussian-process model of a hybrid's correction to the bands, 3 runs: 1 s each on 4 vCPUs (AMD EPYC), summing to 3 s.", "HSE06+SOC single point with band energies, 5 runs (22 atoms, 3×3×3 k-mesh, bands at 6 k-points, light settings): 86 s to 1.7 min each on 32 vCPUs (AMD EPYC), summing to 7.9 min.", "BoltzTraP2, band interpolation and Boltzmann transport (22 atoms, 11 bands, 251 irreducible k-points): 4 s on 4 vCPUs (AMD EPYC).", "BoltzTraP2, band interpolation and search for valleys (22 atoms, 11 bands, 251 irreducible k-points): 2 s on 4 vCPUs (AMD EPYC).", "Together these used 5.4 vCPU-hours."]}}